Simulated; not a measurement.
{"formula": "C4H6N2O", "space_group": "Fdd2", "property": "electric field gradients and quadrupole couplings", "method": {"name": "r²SCAN+rVV10", "program": "dft", "known_error": "In our tests on 74 crystals, 83 quadrupole couplings of various elements lay typically 10% from the measured ones, and within 25% four times in five, though small ones can be far off."}, "notes": ["The gradients are for atoms at rest. Vzz is the tensor's principal value of largest size. A coupling is the size of eQVzz/h, for the isotope's tabulated quadrupole moment Q (Stone, IAEA, INDC(NDS)-0833, 2021). A site's number counts its element's sites in the structure's order.", "Our tests had no ²H, and no ¹⁴N in a molecule. Where water or a CH₃, NH₃ or NH₄ group turns, a measured coupling is an average, and can be far smaller.", "The remaining notes are on the crystal's structure and ground state.", "In a crystal of molecules, the gap in r²SCAN+rVV10 was typically 35 to 45% narrower than by G₀W₀ in our tests."], "caution": "Some of these results are doubtful; see the notes after them.", "values": {"sites": {"C1": {"Vzz_1e21_V_per_m2": -2.27, "asymmetry": 0.63}, "C2": {"Vzz_1e21_V_per_m2": -2.67, "asymmetry": 0.56}, "C3": {"Vzz_1e21_V_per_m2": 1.04, "asymmetry": 0.19}, "C4": {"Vzz_1e21_V_per_m2": -0.39, "asymmetry": 0.47}, "H1": {"Vzz_1e21_V_per_m2": 2.75, "asymmetry": 0.04, "isotope": "2H", "quadrupole_coupling_size_MHz": 0.19, "highest_NQR_line_MHz": 0.144}, "H2": {"Vzz_1e21_V_per_m2": 2.79, "asymmetry": 0.04, "isotope": "2H", "quadrupole_coupling_size_MHz": 0.193, "highest_NQR_line_MHz": 0.146}, "H3": {"Vzz_1e21_V_per_m2": 2.34, "asymmetry": 0.25, "isotope": "2H", "quadrupole_coupling_size_MHz": 0.162, "highest_NQR_line_MHz": 0.131}, "H4": {"Vzz_1e21_V_per_m2": 2.8, "asymmetry": 0.03, "isotope": "2H", "quadrupole_coupling_size_MHz": 0.193, "highest_NQR_line_MHz": 0.146}, "H5": {"Vzz_1e21_V_per_m2": 2.04, "asymmetry": 0.27, "isotope": "2H", "quadrupole_coupling_size_MHz": 0.141, "highest_NQR_line_MHz": 0.115}, "H6": {"Vzz_1e21_V_per_m2": 3.02, "asymmetry": 0.08, "isotope": "2H", "quadrupole_coupling_size_MHz": 0.209, "highest_NQR_line_MHz": 0.161}, "O": {"Vzz_1e21_V_per_m2": 13.2, "asymmetry": 0.54, "isotope": "17O", "quadrupole_coupling_size_MHz": 8.2, "highest_NQR_line_MHz": 2.34}, "N1": {"Vzz_1e21_V_per_m2": 7.98, "asymmetry": 0.99, "isotope": "14N", "quadrupole_coupling_size_MHz": 3.94, "highest_NQR_line_MHz": 3.93}, "N2": {"Vzz_1e21_V_per_m2": 8.22, "asymmetry": 0.95, "Vzz_axis": "towards a neighbouring N", "isotope": "14N", "quadrupole_coupling_size_MHz": 4.06, "highest_NQR_line_MHz": 4.01}}}, "structure": {"cell": {"a": 11.741, "b": 16.549, "c": 9.431}, "sites": [["C", "16b", -0.0017, 0.1847, 0], ["C", "16b", 0.0412, 0.1854, 0.5501], ["C", "16b", 0.0818, 0.1005, 0.5535], ["C", "16b", 0.0801, 0.2517, 0.4744], ["H", "16b", 0.0486, 0.0669, 0.4625], ["H", "16b", 0.0537, 0.0701, 0.6501], ["H", "16b", 0.1184, 0.3279, 0.1636], ["H", "16b", 0.0756, 0.3474, 0.7976], ["H", "16b", 0.1048, 0.4336, 0.3894], ["H", "16b", 0.0962, 0.0043, 0.1564], ["O", "16b", 0.0025, 0.1114, 0.9573], ["N", "16b", 0.0525, 0.2927, 0.1224], ["N", "16b", 0.0791, 0.2151, 0.0882]], "relaxed_in": "r²SCAN+rVV10", "starting_structure": "a measured one from the Crystallography Open Database"}, "ground_state": {"method": "r²SCAN+rVV10", "program": "dft", "energy_above_hull_meV_per_atom": 198, "magnetic_order": "none"}, "notes_on_the_results": {"notes": ["By Löwdin's projections, N1's p orbital along the axis of Vzz holds 1.05 electrons, and the two across it 1.43 each on average; N2's p orbital along the axis of Vzz holds 1.04 electrons, and the two across it 1.45 each on average. These counts move charge from anions to cations, so they compare only between sites with like neighbours, and to about 0.03 electron. In our tests such counts followed large changes of a gradient, but not always those of about 10%.", "Where the asymmetry is near 1, Vzz's sign and axis say little.", "The remaining notes are on the crystal's structure and ground state.", "Its volume ends 7% smaller than in the measured structure from which it began. The calculation leaves out thermal and zero-point expansion.", "Another structure of this formula, in space group C2/c, made of separate C₄H₆ON₂ molecules whose atoms are bonded differently, lies 5 meV per atom below the crystal."]}, "run_times": {"this_property": ["r²SCAN+rVV10 single point with electric field gradients (52 atoms, 96 k-points): 20 s on 16 vCPUs (AMD EPYC).", "r²SCAN+rVV10 single point (52 atoms, 96 k-points): 25 s on 16 vCPUs (AMD EPYC).", "Together these used 12 vCPU-minutes."]}}